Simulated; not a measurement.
{"formula": "VAu4", "space_group": "I4/m", "property": "surface energy and work function", "of": {"face": "(1 0 1)", "termination": "Au, with Au at 0.66 Å and V at 1.36 Å beneath it as cut"}, "method": {"name": "r²SCAN on a slab", "program": "dft", "known_error": "In our r²SCAN tests on four faces of Fe and Ni, work functions were 0.25 to 1.0 eV too low, and Fe's mean surface energy matched measurement; other magnets' are untested."}, "notes": ["The slab was started in the crystal's magnetic order, and no other was tried at the face.", "The surface stress is rough: in our test on one face of a metal, it went from 0.8 to 1.9 N/m with the mesh and the thickness.", "The moments are sizes, for each element's outermost atoms, however deep those lie. Each is within a sphere whose radius is about 0.4 of its atom's shortest bond, so a change in that bond at the face changes the value by that alone.", "The cut breaks 36.0 Au–Au (2.82 to 2.98 Å) and 16.0 V–Au (2.84 to 2.85 Å) bonds per nm², for the two new faces together.", "The slab is bare and stoichiometric. A learned potential (PET-OMat) chose its cut and starting positions, from which r²SCAN relaxed it. A reconstruction may have been missed, and no other thickness was tried.", "The values leave out spin–orbit coupling.", "The remaining notes are on the crystal's structure and ground state.", "r²SCAN can give a metal moments that are too large, or that the real one lacks, and can choose the wrong order."], "caution": "The crystal's structure or ground state is in some doubt; see the notes after the results.", "structure": {"cell": {"a": 6.528, "c": 3.997}, "sites": [["V", "2a", 0, 0, 0], ["Au", "8h", 0.2052, 0.3971, 0]], "relaxed_in": "r²SCAN", "starting_structure": "a calculated one from the Materials Project", "slab": {"atoms": 20, "thickness_A": 13.6, "surface_cell": {"a": 5.04, "b": 5.02, "gamma": 80.7}}}, "values": {"surface_energy_J_per_m2": 1.37, "work_function_eV": 4.86, "tensile_surface_stress_averaged_over_directions_N_per_m": 1.9, "outer_atoms_move_out_from_slab_middle_A": {"Au": -0.07}, "moment_within_spheres_of_topmost_atoms_μB": {"V": 2.38}, "their_moment_within_spheres_in_the_crystal_μB": {"V": 2.39}}, "ground_state": {"method": "r²SCAN", "program": "dft", "energy_above_hull_meV_per_atom": 17, "magnetic_order": "antiferromagnetic"}, "notes_on_the_results": {"notes": ["The remaining notes are on the crystal's structure and ground state.", "In its magnetic order, a distortion strains the crystal by up to 0.4%, which is averaged out in the structure that is given."]}, "run_times": {"this_property": ["The learned potential PET-OMat, first guess at the structure, which DFT may not use (10 atoms): 13 s on 4 vCPUs (AMD EPYC).", "The learned potential PET-OMat, screening and relaxations of candidate slabs, 3 runs (at most 96 atoms): from 35 s (1 face) to 2.2 min (15 faces) on 16 vCPUs, summing to 3.5 min.", "r²SCAN relaxation in a fixed cell, 3 runs (spin-polarised, cell with vacuum, 4 steps): from 3.8 min to 19 min (both of those: 30 atoms, 40 k-points) on 16 vCPUs (AMD EPYC), summing to 29 min.", "r²SCAN single point, 6 runs (spin-polarised): from 1.7 min (10 atoms, 1,320 k-points) to 22 min (30 atoms, 88 k-points, cell with vacuum) on 16 vCPUs (AMD EPYC), summing to 41 min.", "Together these used 20 vCPU-hours.", "These runs were for 3 cuts of its faces together."]}}